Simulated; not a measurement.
{"formula": "Ca2AuGa", "space_group": "P2_1/m", "property": "optical response and colour of a metal", "method": {"name": "r²SCAN", "program": "dft", "known_error": "In our tests on 21 metals, its reflectance near 633 nm missed the measured one by 4 percentage points in the median, but by 19 to 28 in copper, TiN and AuAl₂, and in an earlier test by 38 in VN."}, "notes": ["The spectrum is that of independent particles, without local fields or spin–orbit coupling. The free electrons' damping isn't calculated, but taken as 0.1 eV. The transitions between bands are smeared by 0.1 eV, and their lifetimes, which would smooth peaks and dips, are left out.", "A reflectance is a flat surface's at normal incidence, and the colour is that of its mirror reflection in daylight. They and ε are means over polarisations. The film is free-standing and has that mean ε, and the sunlight is AM1.5G. The sphere is far smaller than the wavelength, and a value for a range is a mean over photon energy.", "r²SCAN puts the filled d bands of Au too high, so any transitions from them begin too low, in a true metal by some tenths of an eV.", "The lowest plasmon is taken as the first energy at which ε₁ rises through zero with an ε₂ under 2, or under 5 if that zero is sharp. The strongest peak of energy loss can lie far higher. Over 8 eV ε₁ often grazes zero, so the plasmon can be many eV wide, and another zero could have counted. Its energy hasn't been tested against measurement."], "values": {"unscreened_plasma_energy_of_free_electrons_eV": 3.86, "least_unscreened_plasma_energy_over_polarisations_eV": 2.34, "polarisation_of_plasmon_and_onset": "in the direction in which the crystal conducts best", "lowest_plasmon_eV": 11.13, "interband_onset_eV": null, "reflectance_percent": {"450 nm": 53, "550 nm": 65, "633 nm": 70, "650 nm": 70}, "permittivity_at_633_nm": {"ε1": -9.5, "ε2": 9.9}, "interband_ε2": {"0.5 eV": 67, "0.75 eV": 55, "1 eV": 33, "1.25 eV": 18, "1.5 eV": 15, "2 eV": 9.2, "3 eV": 4.0, "5 eV": 4.9}, "plasmonic_quality_−ε1/ε2_at_633_nm": 0.97, "colour_CIELAB": {"L*": 85, "a*": -2, "b*": 12, "C*": 12}, "sunlight_absorbed_by_an_opaque_piece_percent": 33, "daylight_through_a_10_nm_film_percent": 45, "width_of_hyperbolic_range_eV": 0.0, "absorption_of_a_small_sphere_in_water_um2_per_um3": {"400 to 700 nm": 42, "700 to 1350 nm": 5.0}, "mean_interband_ε2_from_800_to_2500_nm": 35}, "structure": {"cell": {"a": 5.877, "b": 4.35, "c": 8.54, "beta": 108.01}, "sites": [["Ca", "2e", 0.2066, 0.25, 0.4223], ["Ca", "2e", 0.7226, 0.25, 0.9339], ["Au", "2e", 0.1564, 0.25, 0.7829], ["Ga", "2e", 0.6422, 0.25, 0.2855]], "relaxed_in": "r²SCAN", "starting_structure": "a calculated one from the Alexandria database"}, "ground_state": {"method": "r²SCAN", "program": "dft", "energy_above_hull_meV_per_atom": 43, "magnetic_order": "none"}, "notes_on_the_results": {"notes": ["The free electrons' plasma energy is 3.86 eV (5.6 along b, 2.7 at 46° from a and 2.3 at 28° from c). The plasmon is given for light polarised in the direction in which the crystal conducts best. That polarisation's ε₁ first rises through zero at 4.00 eV, but with an ε₂ of 3.1 that is too damped to count as a plasmon. With such a loss a zero counts only if its width is under a fifth of its energy, and this one's width is 1.77 eV. The lowest zero that is sharp, or has little loss, is the plasmon at 11.13 eV.", "Up to 8 eV, the mean ε₂ of the transitions between bands has local peaks of 5.0 at 3.4 eV and 6.2 at 5.4 eV. For light polarised in the direction in which the crystal conducts best, the ε₂ of the transitions between bands is already over 1 at 0.3 eV, the lowest energy that is looked at, so no onset is given. A clear window, in which it stays under 1 just above the plasmon, is looked for only where the plasmon lies under 5 eV.", "At 633 nm, by axis, ε is −13 + 7.3i along b, −9.0 + 6.5i nearly perpendicular to the ab plane and −6.5 + 16i at 6° from a. Depending on the polarisation, the reflectance runs from 60 to 78%, a contrast of 18 points.", "Between 0.5 and 5 eV, a small sphere of it in water absorbs with its most prominent peak at 2.83 eV, where its cross-section for each volume is 74 μm² per μm³ and ε is −3.6 + 3.3i for the polarisation that absorbs most. The sphere's plasmon needs ε₁ near −3.5 and a small ε₂.", "From 3.50 eV to 4.48 eV, ε₁ is negative for one polarisation and positive for another, and that is the widest of several such stretches. But to count as hyperbolic it has to be larger in size than ε₂ in both, and no such range is 0.05 eV wide. Within that stretch it comes nearest at 3.84 eV, where ε is −2.9 + 4.2i at 22° from a and 1.7 + 2.7i at 40° from c."]}, "run_times": {"this_property": ["r²SCAN single point with independent-particle optics (8 atoms, 288 k-points, 144-point k-mesh for the optics, 132 bands, k·p interpolation between the k-points): 1.9 min on 4 vCPUs (AMD EPYC)."]}}